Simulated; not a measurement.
{"guest": "Ni", "face": "Al₃Ti(110)", "about": "Ni in place of Al, from the face inwards. That bears on whether it gathers at the face of a growing film of Al3Ti, or is buried in it. The face was cut from the crystal with a = 3.83, c = 8.61 Å, with Al outermost.", "method": "Plane-wave PAW DFT in VASP 6.6.1, with its usual datasets at 450 eV. rev-vdW-DF2 made the structures, from the proposals of the learned potential PET-MAD. RPBE, BEEF-vdW and r²SCAN+rVV10 are single points on those, with all lengths scaled to each one's own lattice. The face is an ideal one, in a small cell with no other defect, and energies are electronic unless they say otherwise. The slab is Al42Ti12, 10.8 Å thick with its lowest 18 atoms held, in a cell of 0.70 nm² by 24.3 Å. Its k-mesh is 3×3 for structures and 4×4 shifted for energies, which are extrapolated from a Gaussian smearing of 0.2 eV, and have a dipole correction. The slab's runs have no spin, and each state was tested for a magnet from one start in rev-vdW-DF2. Against rev-vdW-DF2's, lengths are +1.0% in RPBE, +0.1% in BEEF-vdW, -0.4% in r²SCAN+rVV10. The guest is counted from ferromagnetic solid Ni, and the atom that it replaces from solid Al, which needn't be in equilibrium with this compound.", "search": "One Al atom was replaced in each of 4 of its planes, which belong to 2 unlike sublattices. Energies are compared within each. At each site, PET-MAD relaxed 32 starts up to 1.5 Å off the site, and DFT the lowest one or two that stayed within 2.4 Å of it and left the other atoms on theirs. Any structure in which whole planes of the film had slid was set aside, even if lower, since these values are for the unfaulted film. The guest may be lower between the atoms, on top of the face, or where a neighbour has filled the site, none of which is sought here, and nor is any barrier.", "known_errors": ["Our check against measurements, mostly quoted ones, had only lone atoms in pure metals, with no halogen and only two on a lattice site. It added the interstitials' zero-point energies. For the deepest H's energy against the enthalpy of solution in the bulk, in 14 cases (H), rev-vdW-DF2 was off by a mean 0.11 eV (24% of their mean size), and by 21% in the changes between them, which met our mark. The first figure is 42% in RPBE, 52% in BEEF-vdW and 23% in r²SCAN+rVV10. For the face's state against the deepest, beside the enthalpy of segregation, in 15 cases (C, S, Si and H), rev-vdW-DF2 was off by a mean 0.29 eV (23% of their mean size), and by 56% in the changes between them, which missed our mark. The first figure is 25% in RPBE, 25% in BEEF-vdW and 30% in r²SCAN+rVV10. Those on a lattice site were off by 0.70 eV (50%) and 0.75 eV (79%), against measurements that we had marked beforehand as weak.", "In random samples, the differences between a case's states and tops moved by a mean 0.01 eV (1% of their mean size) and at most 0.10 eV, in 174 cases, with two more k-points each way in rev-vdW-DF2. Lone atoms' formation energies then moved by a mean 0.01 eV (1% of their mean size) and at most 0.14 eV, in 171 cases. The Bader charges' grid wasn't tested.", "Our DFT code, a second code with its own datasets, differed on the energies between states and tops by a mean 0.02 eV (1% of their mean size) and at most 0.14 eV, in 122 cases, and in r²SCAN+rVV10 by a mean 0.02 eV (1% of their mean size) and at most 0.15 eV, in 122 cases. It didn't repeat the formation energies.", "On lattice sites, a larger slab moved those differences in rev-vdW-DF2 by a mean 0.11 eV (13% of their mean size) and at most 0.53 eV, in 18 cases, and the formation energies by a mean 0.09 eV (5% of their mean size) and at most 0.59 eV, in 20 cases.", "Between the atoms, a larger slab moved those differences in rev-vdW-DF2 by a mean 0.08 eV (4% of their mean size) and at most 0.37 eV, in 9 cases, and the formation energies by a mean 0.05 eV (4% of their mean size) and at most 0.20 eV, in 9 cases.", "With three times the starts, on the same potential, 1 of 119 states and 1 of 15 tops were new or over 0.05 eV lower."], "sites": [{"site_under_the_outermost_atoms_Å": 0.0, "sublattice": "A", "the_guest_lies": "in the site", "formation_energy_eV": {"rev-vdW-DF2": 0.57, "RPBE": 0.45, "BEEF-vdW": 0.46, "r²SCAN+rVV10": 0.76, "range": "0.31 eV, 55% of their mean size", "signs": "agree"}, "energy_over_that_at_5.4_Å_eV": {"rev-vdW-DF2": 0.1, "RPBE": 0.05, "BEEF-vdW": 0.01, "r²SCAN+rVV10": 0.15, "range": "0.14 eV, of values near zero", "signs": "too near zero to tell"}, "in_rev-vdW-DF2": {"move_off_the_site_Å": 0.25, "height_over_the_clean_face's_outermost_atoms_Å": -0.25, "nearest_neighbours_Å": {"Al": [2.39, 2.59, 2.59, 2.61, 2.61], "Ti": [2.73, 2.75]}, "bader_charge_e": -1.33, "largest_move_of_a_film_atom_Å": 0.14, "it_and_its_neighbours_Å": "Ni 0.00 0.00 -0.25; Al 0.00 0.01 -2.64; Al -2.27 -1.21 0.02; Al 2.27 1.22 0.02; Al 2.16 -1.22 -1.08; Al -2.15 1.23 -1.08; Ti -0.20 -2.53 -1.26; Ti 0.20 2.55 -1.27"}}, {"site_under_the_outermost_atoms_Å": 1.1, "sublattice": "B", "the_guest_lies": "in the site", "formation_energy_eV": {"rev-vdW-DF2": 0.62, "RPBE": 0.56, "BEEF-vdW": 0.57, "r²SCAN+rVV10": 0.82, "range": "0.26 eV, 40% of their mean size", "signs": "agree"}, "energy_over_that_at_4.0_Å_eV": {"rev-vdW-DF2": -0.31, "RPBE": -0.29, "BEEF-vdW": -0.38, "r²SCAN+rVV10": -0.26, "range": "0.12 eV, 39% of their mean size", "signs": "agree"}, "in_rev-vdW-DF2": {"move_off_the_site_Å": 0.13, "height_over_the_clean_face's_outermost_atoms_Å": -1.24, "nearest_neighbours_Å": {"Al": [2.66, 2.66, 2.66, 2.66, 2.87, 2.87, 2.87, 2.87], "Ti": [2.78, 2.78, 2.78]}, "bader_charge_e": -1.05, "largest_move_of_a_film_atom_Å": 0.19, "it_and_its_neighbours_Å": "Ni 0.00 0.00 -1.24; Al -0.23 -2.36 -0.04; Al -2.08 1.14 -0.04; Al 2.08 -1.13 -0.04; Al 0.23 2.36 -0.04; Ti 0.00 0.00 -4.02; Ti -2.45 -1.30 -1.29; Ti 2.46 1.30 -1.29; Al 0.21 2.48 -2.65; Al -2.17 1.22 -2.65; Al 2.18 -1.23 -2.65; Al -0.21 -2.49 -2.66"}}, {"site_under_the_outermost_atoms_Å": 4.0, "sublattice": "B", "the_guest_lies": "beside or over the vacancy, rather than in it", "formation_energy_eV": {"rev-vdW-DF2": 0.93, "RPBE": 0.86, "BEEF-vdW": 0.95, "r²SCAN+rVV10": 1.08, "range": "0.22 eV, 23% of their mean size", "signs": "agree"}, "in_rev-vdW-DF2": {"move_off_the_site_Å": 0.84, "height_over_the_clean_face's_outermost_atoms_Å": -3.97, "nearest_neighbours_Å": {"Al": [2.39, 2.39, 2.4, 2.4], "Ti": [2.73, 2.75, 2.75, 2.78]}, "bader_charge_e": -2.23, "largest_move_of_a_film_atom_Å": 0.1, "it_and_its_neighbours_Å": "Ni 0.00 0.00 -3.97; Al -0.62 -1.84 -2.58; Al 1.87 -0.52 -2.58; Al 1.87 -0.53 -5.40; Al -0.61 -1.84 -5.39; Ti -0.39 0.73 -6.58; Ti 1.94 1.94 -4.03; Ti -2.70 -0.51 -4.03; Ti -0.38 0.73 -1.32"}}, {"site_under_the_outermost_atoms_Å": 5.4, "sublattice": "A", "the_guest_lies": "in the site", "formation_energy_eV": {"rev-vdW-DF2": 0.46, "RPBE": 0.4, "BEEF-vdW": 0.45, "r²SCAN+rVV10": 0.62, "range": "0.22 eV, 46% of their mean size", "signs": "agree"}, "in_rev-vdW-DF2": {"move_off_the_site_Å": 0.05, "height_over_the_clean_face's_outermost_atoms_Å": -5.4, "nearest_neighbours_Å": {"Al": [2.59, 2.61, 2.61, 2.68, 2.75, 2.75, 2.81, 2.82], "Ti": [2.84, 2.84, 2.89, 2.89]}, "bader_charge_e": -1.26, "largest_move_of_a_film_atom_Å": 0.16, "it_and_its_neighbours_Å": "Ni 0.00 0.00 -5.40; Al 0.00 0.00 -2.81; Al 2.31 1.22 -5.36; Al -2.31 -1.22 -5.36; Al 0.00 0.00 -8.08; Al 0.21 2.41 -6.71; Al -0.21 -2.42 -6.71; Al -2.14 1.20 -4.02; Al 2.14 -1.21 -4.02; Ti -2.20 1.25 -6.68; Ti 2.20 -1.25 -6.68; Ti 0.20 2.54 -4.04; Ti -0.20 -2.54 -4.04"}}], "run_times": ["rev-vdW-DF2 single points on a crystal at several volumes in VASP, 3 runs (1 to 4 atoms): 356 to 546 s each on 16 vCPUs (AMD EPYC).", "RPBE single points on a crystal at several volumes in VASP, 3 runs (1 to 4 atoms): 19 to 60 s each on 16 vCPUs (AMD EPYC).", "BEEF-vdW single points on a crystal at several volumes in VASP, 3 runs (1 to 4 atoms): 347 to 553 s each on 16 vCPUs (AMD EPYC).", "r²SCAN+rVV10 single points on a crystal at several volumes in VASP, 3 runs (1 to 4 atoms): 100 to 242 s each on 16 vCPUs (AMD EPYC).", "a search with the learned potential PET-MAD, 5 runs (54 atoms): 29 to 67 s each on 16 vCPUs (AMD EPYC).", "rev-vdW-DF2 relaxation of a slab in VASP, with the learned potential PET-MAD choosing the steps, 6 runs (54 atoms): 450 to 758 s each on 16 vCPUs (AMD EPYC).", "rev-vdW-DF2 single point on a slab in VASP, with Bader's charges by critic2, 5 runs (54 atoms): 367 to 1,061 s each on 16 vCPUs (AMD EPYC, Intel Xeon).", "RPBE, BEEF-vdW and r²SCAN+rVV10 single points on a slab in VASP, 5 runs (54 atoms): 1,285 to 3,035 s each on 16 vCPUs (AMD EPYC, Intel Xeon).", "rev-vdW-DF2 test for spin in VASP, 5 runs (54 atoms): 684 to 1,325 s each on 16 vCPUs (AMD EPYC)."]}